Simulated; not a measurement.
{"material": "amorphous Al₅₇Sr₄₃ oxide", "nominal_atomic_percent": {"Al": 24.95, "O": 56.24, "Sr": 18.82}, "how_its_cells_were_made": "The learned potential PET-MAD-S 1.6 cooled 6 melts of about 99 atoms (starting temperature 3500 to 3900 K) at 77 to 87 K/ps, with its pressure corrected to DFT's, to 45% of their starting temperature, and then to 300 K in a few ps. VASP, in r²SCAN+rVV10 without spin, then relaxed each glass's atoms and volume at 0 K. Springs kept the hot anions from pairing. So fast a quench leaves more disorder than a real glass has, and the composition may really crystallise or unmix.", "cell": "Number 5 of 6. One cell's values scatter about the glass's.", "atoms_in_the_cell": {"Al": 26, "O": 58, "Sr": 19}, "structure": {"method": "A learned potential's quench, last relaxed in r²SCAN+rVV10 by our DFT code.", "cubic_cell_side_angstrom": 11.462, "positions_angstrom": {"Al": [[8.15, 8.85, 0.31], [6.79, 1.28, 3.18], [2.49, 10.34, 5.75], [9.83, 5.43, 3.7], [4.38, 10.22, 11.14], [10.49, 9.0, 1.94], [0.09, 2.88, 10.06], [1.4, 0.72, 10.31], [3.02, 3.53, 9.04], [7.25, 6.55, 2.01], [3.93, 0.31, 3.87], [7.1, 6.4, 10.37], [3.33, 4.25, 5.93], [7.32, 1.71, 6.18], [8.21, 8.34, 3.76], [9.65, 2.41, 4.37], [1.26, 6.47, 8.85], [4.14, 2.98, 3.09], [1.01, 6.62, 2.83], [0.8, 5.6, 5.72], [2.81, 9.54, 8.79], [7.3, 7.69, 6.09], [4.34, 1.59, 6.86], [3.33, 1.28, 0.92], [7.24, 0.14, 0.23], [5.13, 1.43, 9.77]], "O": [[2.43, 5.16, 9.23], [9.72, 8.09, 0.65], [8.56, 10.52, 11.18], [5.65, 2.21, 5.91], [3.93, 0.12, 2.07], [4.24, 5.61, 6.47], [1.58, 6.66, 4.53], [5.0, 0.7, 8.19], [3.61, 2.98, 1.37], [7.34, 8.33, 1.86], [7.69, 0.85, 1.74], [2.3, 7.9, 9.19], [2.98, 1.81, 3.73], [4.61, 3.12, 9.74], [11.26, 10.26, 1.03], [6.53, 8.36, 4.51], [7.62, 5.75, 0.52], [3.15, 9.41, 7.05], [7.3, 5.99, 6.33], [8.52, 6.59, 3.3], [10.21, 1.77, 5.93], [1.82, 2.38, 9.67], [3.36, 10.03, 4.21], [8.01, 1.53, 4.47], [8.02, 5.37, 9.34], [11.19, 3.38, 0.21], [7.93, 3.1, 7.03], [4.03, 0.57, 10.89], [10.58, 5.76, 5.23], [5.86, 2.71, 2.84], [3.43, 0.44, 5.86], [4.43, 9.58, 9.51], [6.43, 8.53, 7.34], [1.59, 4.09, 5.66], [1.65, 0.92, 0.61], [0.36, 8.24, 2.8], [11.12, 1.09, 10.07], [7.71, 0.13, 6.89], [8.99, 3.94, 3.87], [4.01, 4.22, 4.28], [10.66, 3.66, 8.85], [2.41, 6.12, 1.96], [5.39, 6.05, 10.2], [5.72, 0.09, 3.95], [1.69, 10.67, 9.51], [7.5, 8.1, 10.35], [6.76, 1.26, 10.42], [11.13, 5.49, 2.52], [6.03, 10.33, 0.26], [10.95, 1.9, 3.3], [0.78, 10.55, 5.55], [3.4, 3.02, 7.29], [11.44, 6.8, 9.96], [0.67, 6.5, 7.2], [5.78, 5.83, 2.55], [3.53, 9.11, 0.72], [8.85, 8.43, 5.54], [9.39, 9.54, 3.21]], "Sr": [[6.88, 10.09, 9.06], [9.48, 5.2, 7.45], [1.11, 3.49, 2.07], [6.21, 4.44, 8.02], [10.02, 5.5, 11.27], [3.27, 6.82, 11.32], [4.51, 7.26, 8.12], [5.77, 4.03, 0.5], [1.87, 10.17, 2.11], [6.67, 4.45, 4.57], [3.99, 6.6, 3.98], [9.42, 1.7, 8.28], [10.31, 0.98, 1.05], [9.5, 10.97, 5.24], [1.07, 1.71, 5.39], [5.58, 10.31, 6.08], [5.35, 9.53, 2.47], [11.32, 8.27, 5.35], [11.16, 9.15, 10.33]]}}, "density": {"method": "The volume that VASP's r²SCAN+rVV10 gave after the learned potential's quench.", "known_error": "It was 4% from the measured density (root mean square) in 45 oxide glasses and dense films.", "g_per_cm3": 3.63}, "thermal_conductivity": {"method": "Calculated by the harmonic theory of Allen and Feldman, in r²SCAN+rVV10 without spin, by our plane-wave PAW DFT code. That relaxed the cell's atoms again at its volume, to 0.003 eV/Å, and found its force constants by perturbation theory, at 500 eV and Γ. They were interpolated to 4×4×4 wavevectors, with the long-ranged forces of the Born charges. A mode's diffusivity sums its couplings to the others by the heat flux, and we gave that sum's delta function a Gaussian's standard deviation of 1.1 meV, which is four spacings of the lower half of the modes. The modes have Bose–Einstein statistics, and the structure is frozen at every temperature. Anharmonicity, the long free paths of sound waves, any electrons' heat and a film's interfaces are left out.", "known_error": "It usually reads low, and it failed its check on films. For about 55 bulk oxide glasses at room temperature, it gave a median 0.8 of the measured value, and 0.65 to 1.1 for eight in ten. About a quarter of those were measured as diffusivities, which we multiplied by our own heat capacities. For 19 oxide and nitride films the median was 0.8 too, but that range was 0.5 to 1.6, and it predicted the changes between one laboratory's films no better than assuming none. In–Zn and In–Ga–Zn oxides read 0.45 to 0.75, and no oxide of Hf or Zr could be checked. Other temperatures are nearly unchecked, and the cold values can be much lower still, as Si₃N₄'s was at 100 K.", "at_300_k_w_per_m_k": 0.736, "along_x_y_and_z_at_300_k_w_per_m_k": [0.677, 0.743, 0.788], "by_temperature_w_per_m_k": {"100 K": 0.391, "150 K": 0.529, "200 K": 0.623, "250 K": 0.689, "300 K": 0.736, "400 K": 0.796, "500 K": 0.831, "600 K": 0.852}}, "dielectric_response": {"method": "Perturbation theory in r²SCAN+rVV10 by our DFT code, on a shifted 2×2×2 mesh, with the ions' part from the harmonic modes at Γ. One soft mode can dominate that part in a cell.", "known_error": "These weren't themselves checked against measurements. In 356 oxide cells both constants were a median 2% above those of a method in VASP, whose static constant erred by about 25% against measured oxides. That one was 1.6 to 1.8 times too high for five of nine films with much La or Zr, and only 0.4 to 0.6 of the four highest measured constants, those of Nb₂O₅, SrTa₂O₆, LaLuO₃ and a bismuth borate.", "electronic_dielectric_constant": 2.84, "static_dielectric_constant": 11.0, "mean_born_charges_e": {"Al": 2.48, "O": -1.9, "Sr": 2.39}}, "run_times": ["r²SCAN+rVV10 relaxation, perturbation theory with a field and Allen–Feldman sums in our DFT code (103 atoms): 444 s on 16 vCPUs (AMD EPYC)."]}